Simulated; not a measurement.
{"formula": "Sr2LaRh9", "space_group": "R-3m", "property": "relaxed structure and formation energy", "method": {"name": "r²SCAN", "program": "dft", "known_error": "On alloys and other crystals with few anions or none in our tests, it missed measured formation enthalpies by 0.05 eV per atom and volumes by 1.5% on average. Its competing phases and elements may have used any of our builds. Put on one zero, their energies agreed within 0.13 meV per atom in nine of ten, but about one magnetic run in fifty ended in another state."}, "notes": ["A learned potential took the relaxation's first steps, and DFT finished it. No distortion of lower symmetry was looked for, except any that an order of spins or orbitals brings, so the crystal may be unstable against one.", "The hull is built from a list of measured and predicted phases of these elements, in the same method. Most of those were relaxed by a learned potential and then loosely by DFT, which in a few left the potential's cell as it was.", "In our tests the cohesive energies of 22 transition metals missed by 0.4 eV per atom on average, and a compound carries its elements' errors in proportion.", "The states at the Fermi level are averaged over about 0.1 eV.", "A label such as Rh1 counts that element's sites, in the structure's order.", "The formation energy is relative to fcc Sr (ferromagnetic in r²SCAN, unlike the real metal; the moments lower that metal by about 8 meV per Sr atom), double hcp La and fcc Rh.", "Our list of phases has no other structure of this formula, so none was compared."], "values": {"formation_energy_eV_per_atom": -0.307, "energy_above_hull_meV_per_atom": 18, "cohesive_energy_eV_per_atom": 5.01, "band_gap_eV": 0.0, "states_at_fermi_level_per_eV_per_atom": 0.86, "unenhanced_sommerfeld_coefficient_mJ_per_K2_per_mol_of_atoms": 2.03, "density_g_per_cm3": 9.43, "volume_Å3_per_atom": 18.2, "magnetic_order": "none", "dimensions_of_bonding": 3, "is_polar": false, "nearest_neighbours_Å": {"Rh–Rh": 2.59, "La–Rh": 3.09, "Sr–Rh": 3.13}, "neighbours": {"Sr": "12 Rh (6 at 3.13, 3 at 3.16 and 3 at 3.37 Å), 3 Sr at 3.37 Å and 1 La at 3.73 Å", "La": "18 Rh (6 at 3.09 and 12 at 3.40 Å) and 2 Sr at 3.73 Å", "Rh1": "6 Rh at 2.76 Å and 6 Sr at 3.16 Å [icosahedron]", "Rh2": "9 Rh (3 at 2.59, 3 at 2.63 and 3 at 3.09 Å) and 3 La at 3.09 Å", "Rh3": "7 Rh at 2.59 to 2.76 Å, 3 Sr (2 at 3.13 and 1 at 3.37 Å) and 2 La at 3.40 Å [icosahedron]"}, "lowest_mixture_of_other_formulas": [{"formula": "SrLaRh4", "space_group": "F-43m", "share_of_atoms": 0.5, "formation_energy_eV_per_atom": -0.512, "structure_is_from": "Alexandria"}, {"formula": "SrRh2", "space_group": "Fd-3m", "share_of_atoms": 0.25, "formation_energy_eV_per_atom": -0.278, "structure_is_from": "the Materials Project"}, {"formula": "Rh", "share_of_atoms": 0.25}], "energy_above_that_mixture_meV_per_atom": 18}, "structure": {"cell": {"a": 5.347, "c": 26.455}, "sites": [["Sr", "6c", 0, 0, 0.1411], ["La", "3a", 0, 0, 0], ["Rh", "3b", 0, 0, 0.5], ["Rh", "6c", 0, 0, 0.3317], ["Rh", "18h", 0.1636, 0.8364, 0.413]], "relaxed_in": "r²SCAN", "before_relaxation": {"source": "a calculated one from the Alexandria database", "space_group": "R-3m", "cell": {"a": 5.39, "c": 26.703}, "sites": [["Sr", "6c", 0, 0, 0.141], ["La", "3a", 0, 0, 0], ["Rh", "3b", 0, 0, 0.5], ["Rh", "6c", 0, 0, 0.3321], ["Rh", "18h", 0.1642, 0.8358, 0.4132]]}}, "notes_on_the_results": {"notes": ["The relaxed crystal is itself among the listed phases, one from Alexandria.", "No lower state came from starting with parallel or opposed spins."]}, "run_times": {"relaxation_and_ground_state": ["The learned potential PET-MAD, first guess at the structure, which DFT may not use (12 atoms): 13 s on 4 vCPUs (AMD EPYC).", "r²SCAN single point, 10 runs (12 atoms): from 6 s (196 k-points, light settings) to 31 s (196 k-points, spin-polarised, light settings) on 4 vCPUs (AMD EPYC), summing to 3.3 min.", "r²SCAN single point, 2 runs (12 atoms, 196 k-points, spin-polarised, light settings): 14 to 21 s each on 16 vCPUs (AMD EPYC).", "r²SCAN relaxation (12 atoms, 196 k-points, 5 steps): 9 s on 16 vCPUs (AMD EPYC).", "r²SCAN single point with band energies (12 atoms, 242 k-points, bands at 98 k-points): 14 s on 16 vCPUs (AMD EPYC).", "Together these used 30 vCPU-minutes."]}}